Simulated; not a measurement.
{"formula": "MgNiF4", "space_group": "Cmmm", "property": "effective masses", "method": {"name": "r²SCAN+U without spin–orbit coupling or phonons, as the bare bands' conductivity masses, averaged over each edge's carriers at 300 K", "program": "The DFT code and BoltzTraP2 26.3.1"}, "notes": ["A carrier's mass is the harmonic mean over directions.", "The distance to the next band is the least at one k-point, among the states within 0.1 eV of the edge.", "The masses are averaged over magnetic domains.", "The moments are held in their order, which a real crystal may have lost at 300 K. Another order, even of nearly the same energy, can halve or double a heavy mass.", "Values are capped at 50 mₑ. A heavier mass is only rough, and the interpolation's noise can make it far too light.", "These masses can depend strongly on the U, and with the same U two codes differed by a quarter in one of our tests. Real carriers in such a crystal may hop as small polarons, which are left out.", "The remaining notes are on the crystal's structure and ground state.", "In our tests on five chlorides and bromides, the gap in r²SCAN with a U was up to 1.5 eV too narrow. We have tested no fluoride, whose gap may be several eV too narrow.", "r²SCAN+U can choose the wrong magnetic order, or give one to a crystal that really has none."], "caution": "Some of these results are doubtful; see the notes after them.", "values": {"electron_mass_mₑ": 27, "electron_masses_by_direction_mₑ": {"along c": 11, "along b": "over 50", "along a": "over 50"}, "electron_density_of_states_mass_mₑ": 25, "effective_density_of_conduction_states_at_300_K_per_cm3": 3.2e+21, "distance_to_the_next_conduction_band_of_its_spin_eV": 0.05, "hole_mass_mₑ": 10, "hole_masses_by_direction_mₑ": {"along c": 5.3, "along b": 19, "along a": 19}, "hole_density_of_states_mass_mₑ": 9.9, "effective_density_of_valence_states_at_300_K_per_cm3": 7.9e+20, "distance_to_the_next_valence_band_of_its_spin_eV": 0.13}, "structure": {"cell": {"a": 6.551, "b": 6.583, "c": 3.063}, "sites": [["Mg", "2a", 0, 0, 0], ["Ni", "2c", 0.5, 0, 0.5], ["F", "4h", 0.1947, 0, 0.5], ["F", "4i", 0, 0.301, 0]], "relaxed_in": "r²SCAN+U (U = 2.4 eV on Ni)", "starting_structure": "a calculated one from the Open Quantum Materials Database"}, "ground_state": {"method": "r²SCAN+U", "program": "dft", "energy_above_hull_meV_per_atom": 2, "magnetic_order": "antiferromagnetic"}, "notes_on_the_results": {"notes": ["Electrons: 11.4 mₑ along c, 82 along b and 84 along a, with a harmonic mean of 26.9. Their density-of-states mass, with all bands and valleys, is 25.1 mₑ. At the edge's own wavevector, the next band of its spin lies 0.29 eV higher. Among the states within 0.1 eV of the edge, that vertical distance falls to about 0.05 eV.", "The magnetic cell is twice as large as the crystal's primitive cell. That folds the bands, so the next band can be the same one, brought from another wavevector."], "on_the_method": {"known_error": "We have no test on magnets or on bands as narrow as its electrons' and holes', whose masses depend strongly on the functional and the U, and whose real carriers often hop as small polarons."}}, "run_times": {"this_property": ["r²SCAN+U single point with band energies, 5 runs (12 atoms, 288 k-points, spin-polarised): from 13 s (bands at 8 k-points) to 21 s (bands at 320 k-points) on 16 vCPUs (AMD EPYC), summing to 87 s.", "BoltzTraP2, band interpolation and Boltzmann transport (12 atoms, 14 bands, 383 irreducible k-points): 9 s on 4 vCPUs (AMD EPYC).", "Together these used 24 vCPU-minutes."]}}